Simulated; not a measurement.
{"material": "amorphous In₁₀Ge₅S₈₅", "family": "infrared chalcogenide glasses", "design": {"base": "S", "second": "Ge", "second_percent": 5, "third": "In", "third_percent": 10, "fourth": null, "fourth_percent": 0}, "nominal_atomic_percent": {"Ge": 5.0, "In": 10.0, "S": 85.0}, "method": "One cell of this glass, which learned potentials quenched from the melt and DFT then relaxed. One cell's values scatter about the glass's. The melts were cooled under a load, which was chosen to bring six trial glasses near their measured densities. So fast a quench leaves more disorder than a real glass has, and the composition may really crystallise or unmix. VASP then calculated the cells in r²SCAN+rVV10 at one k-point, without spin. A cell counts as relaxed if no force is over 0.15 eV/Å. A learned potential proposes how the ions follow a strain or a field, and directions in which it slides are pinned. That can leave one cell's modulus a fifth too high. The moduli are Voigt's averages, an upper bound. Neighbours are counted within 0.4 Å of the sum of their covalent radii but not across four-membered rings, and their means are over the atoms. The mean bond length averages each kind of bond's median. The formation energy is from the elements' crystals and molecules, whose runs had their own cutoff and k-meshes, with no correction. The electrons' responses are plain r²SCAN's. The spectrum is of independent electrons on a finer mesh, with the empty bands raised by HSE06's shift. Tauc's line is fitted where α is 100,000 to 400,000 per cm. The index is at 1550 nm, from that spectrum alone. The index leaves out the defects' absorption, below the Tauc gap or under 0.25 eV in r²SCAN. A nearly gapless cell's index can be a fifth from the others'.", "check_against_measurements": {"summary": "Against measurements on chalcogenide films and glasses, this method's mean error, and its root-mean-square error in a change, were: density 3% low and 4% (32 cases, and 1 with no value); Young's modulus 14% low and 20% (32 cases); index 7% high and 11% (18 cases); dielectric constant κ 4% high and 24% (8 cases, and 2 with no value); Tauc gap 22% low and 29% (27 cases). Over amorphous materials of all sorts, they were 1% high and 2% for 50 bond lengths, and 1% high and 13% for 53 coordination numbers. Between like materials the Tauc gap did no better than predicting no change. There were too few cases to judge dielectric constant κ. No formation energy or thermal conductivity was compared.", "properties": {"density": {"bar": "met", "least_change_taken_as_resolved": "10%"}, "Young's modulus": {"bar": "missed, with an error in a change of 20%, against a bar of 13% and 44% for predicting no change", "least_change_taken_as_resolved": "22%"}, "refractive index": {"bar": "missed, with an error in a change of 11%, against a bar of 3.5% and 22% for predicting no change", "least_change_taken_as_resolved": "13%"}, "mean bond length": {"bar": "missed, with an error in a change of 2.7% among films, against a bar of 2% and 22% for predicting no change", "least_change_taken_as_resolved": "4%"}, "mean coordination number": {"bar": "missed, with an error in a change of 13% (15% among films), against a bar of 10% and 69% for predicting no change", "least_change_taken_as_resolved": "17%"}}, "failed": {"Tauc gap, between like materials": "an error in a change of 29%, against a bar of 9% and 24% for predicting no change"}}, "atoms_in_the_cell": {"Ge": 5, "In": 10, "S": 85}, "density_g_per_cm3": 2.667, "youngs_modulus_gpa": 17.474, "mean_coordination": 2.52, "mean_bond_length_angstrom": 2.284, "formation_energy_ev_per_atom": -0.103, "bulk_modulus_gpa": 13.734, "shear_modulus_gpa": 6.784, "failures": [], "structure_from_the_learned_potential": {"cubic_cell_side_angstrom": 13.864, "positions_angstrom": {"Ge": [[7.225, 4.38, 0.88], [1.683, 5.581, 5.101], [11.153, 0.869, 4.377], [8.403, 5.69, 7.588], [13.687, 9.536, 9.116]], "In": [[10.933, 6.753, 10.424], [4.653, 8.844, 10.227], [4.461, 6.734, 0.199], [0.078, 3.911, 12.022], [2.622, 5.924, 8.814], [4.107, 3.359, 12.19], [10.805, 4.756, 13.271], [1.514, 7.769, 12.344], [1.558, 4.712, 1.376], [7.597, 6.386, 12.174]], "S": [[4.003, 13.72, 1.393], [1.12, 4.908, 7.125], [13.26, 5.286, 0.09], [10.29, 2.565, 5.567], [8.861, 11.624, 10.971], [10.379, 9.796, 6.927], [3.169, 3.307, 9.737], [2.796, 13.433, 4.344], [10.187, 5.384, 1.821], [5.459, 1.274, 11.883], [3.461, 1.4, 7.107], [9.499, 13.665, 3.274], [12.692, 1.398, 2.824], [9.956, 7.159, 12.673], [12.365, 13.463, 1.855], [3.918, 6.077, 5.207], [4.126, 2.657, 5.629], [12.16, 9.048, 6.148], [11.68, 4.489, 10.765], [5.169, 8.193, 3.308], [9.885, 3.506, 2.497], [13.604, 10.237, 6.942], [13.733, 10.399, 0.082], [4.275, 4.715, 1.997], [13.205, 8.886, 12.688], [6.91, 0.799, 5.786], [10.584, 5.819, 7.091], [8.49, 6.601, 9.588], [2.134, 7.124, 0.98], [4.766, 7.023, 8.597], [6.269, 12.618, 5.868], [10.432, 6.137, 5.047], [2.704, 0.792, 2.612], [6.957, 6.637, 0.891], [10.127, 8.965, 2.116], [3.757, 8.867, 12.566], [4.779, 10.196, 2.73], [12.014, 13.138, 5.729], [4.006, 8.085, 5.053], [7.998, 1.066, 9.262], [1.039, 12.552, 4.645], [9.076, 9.864, 0.597], [13.06, 6.67, 3.333], [1.768, 5.575, 11.162], [5.629, 12.259, 9.126], [10.766, 1.311, 11.932], [13.749, 11.523, 10.29], [11.56, 10.346, 2.672], [3.846, 0.105, 11.313], [7.093, 8.665, 6.399], [7.918, 9.506, 4.734], [5.836, 10.367, 1.034], [10.761, 2.009, 7.515], [9.716, 0.382, 8.029], [3.921, 12.277, 12.455], [13.415, 9.741, 2.002], [4.116, 10.92, 8.934], [7.277, 3.77, 7.614], [6.909, 9.04, 11.55], [11.632, 8.832, 9.44], [7.214, 6.66, 5.947], [7.006, 11.897, 7.604], [1.156, 3.937, 3.734], [0.073, 1.579, 10.904], [12.116, 1.259, 10.275], [8.288, 3.84, 12.886], [4.452, 1.991, 8.782], [0.031, 13.805, 6.064], [5.232, 3.281, 0.904], [12.184, 5.212, 4.466], [11.842, 12.074, 9.99], [9.395, 10.81, 5.472], [7.86, 3.482, 2.837], [1.66, 8.512, 9.569], [10.388, 13.643, 1.391], [5.535, 1.563, 4.535], [0.67, 7.521, 4.497], [10.75, 11.555, 11.734], [11.746, 2.238, 13.379], [5.126, 5.642, 11.875], [8.349, 9.748, 10.247], [7.732, 11.204, 1.394], [2.756, 12.463, 0.251], [8.15, 3.015, 9.388], [2.039, 2.887, 13.538]]}}, "structure_relaxed_by_dft": {"cubic_cell_side_angstrom": 13.817, "positions_angstrom": {"Ge": [[7.239, 4.466, 0.904], [1.757, 5.514, 5.116], [11.033, 0.883, 4.387], [8.307, 5.522, 7.647], [13.671, 9.445, 8.972]], "In": [[10.855, 6.673, 10.27], [4.611, 8.901, 10.238], [4.406, 6.749, 0.26], [0.034, 3.727, 12.07], [2.595, 6.024, 8.804], [4.097, 3.368, 12.138], [10.754, 5.24, 13.412], [1.485, 7.681, 12.324], [1.664, 4.536, 1.47], [7.565, 6.523, 12.152]], "S": [[3.865, 13.647, 1.434], [1.11, 4.94, 7.148], [13.066, 4.716, 0.401], [10.076, 2.542, 5.589], [8.862, 11.673, 10.737], [10.368, 9.702, 6.792], [3.247, 3.323, 9.683], [2.695, 13.572, 4.412], [10.14, 5.767, 2.063], [5.3, 1.109, 11.942], [3.413, 1.454, 7.056], [9.397, 13.726, 3.155], [12.628, 1.464, 2.91], [9.92, 7.451, 12.51], [12.348, 13.488, 1.909], [4.004, 6.02, 5.207], [4.292, 2.691, 5.681], [12.143, 8.914, 6.038], [11.518, 4.446, 10.995], [5.011, 8.178, 3.194], [9.918, 3.796, 2.495], [13.612, 10.1, 6.788], [13.68, 10.356, 0.013], [4.34, 4.645, 2.058], [13.114, 8.826, 12.601], [6.983, 0.613, 5.629], [10.555, 5.51, 7.267], [8.375, 6.618, 9.547], [2.011, 6.971, 0.994], [4.808, 7.041, 8.621], [6.212, 12.456, 5.79], [10.51, 6.179, 5.316], [2.634, 0.887, 2.615], [6.937, 6.713, 0.92], [10.077, 9.086, 2.037], [3.699, 8.862, 12.623], [4.735, 10.242, 2.759], [11.841, 13.064, 5.731], [3.984, 8.027, 5.015], [7.921, 0.964, 9.317], [1.027, 12.548, 4.78], [9.03, 10.049, 0.538], [13.058, 6.657, 3.423], [1.636, 5.462, 11.133], [5.618, 12.278, 9.098], [11.138, 1.118, 11.598], [13.751, 11.479, 10.043], [11.561, 10.384, 2.631], [3.615, 0.153, 11.3], [7.07, 8.438, 6.227], [8.031, 9.193, 4.559], [5.768, 10.49, 1.054], [10.635, 2.043, 7.527], [9.698, 0.387, 8.127], [3.542, 12.206, 12.37], [13.381, 9.726, 1.944], [3.998, 11.034, 9.048], [7.057, 3.679, 7.791], [6.88, 9.157, 11.518], [11.622, 8.756, 9.308], [7.237, 6.435, 5.878], [6.896, 11.75, 7.561], [1.194, 3.811, 3.832], [0.379, 1.657, 10.412], [12.399, 1.095, 9.922], [8.469, 3.983, 12.95], [4.394, 1.851, 8.796], [13.707, 13.723, 6.148], [5.3, 3.267, 0.888], [12.211, 5.234, 4.577], [11.85, 11.979, 9.614], [9.315, 10.632, 5.319], [7.918, 3.632, 2.877], [1.708, 8.469, 9.565], [10.412, 13.671, 1.332], [5.575, 1.52, 4.516], [0.814, 7.478, 4.491], [10.791, 11.643, 11.408], [12.157, 1.785, 13.093], [5.121, 5.661, 11.867], [8.318, 9.759, 10.147], [7.669, 11.324, 1.377], [2.488, 12.588, 0.233], [7.943, 2.917, 9.538], [2.067, 2.76, 13.516]]}}, "run_times": ["melt and quench on a learned NEP in LAMMPS, and an anneal on PET-MAD-S 1.6, 6 runs (100 atoms): 1,281 to 1,359 s each on 4 vCPUs (AMD EPYC).", "r²SCAN+rVV10 relaxation in VASP, 6 runs (100 atoms): 822 to 2,643 s each on 16 vCPUs (AMD EPYC, Intel Xeon).", "r²SCAN response to a field in VASP (100 atoms): 5,859 s on 16 vCPUs (AMD EPYC).", "r²SCAN+rVV10 force constants in VASP (100 atoms): 1,350 s on 16 vCPUs (AMD EPYC).", "r²SCAN+rVV10 elastic constants in VASP, 5 runs (100 atoms): 1,078 to 1,890 s each on 16 vCPUs (AMD EPYC, Intel Xeon).", "HSE06 levels in VASP, 4 runs (100 atoms): 189 to 843 s each on 16 vCPUs (AMD EPYC).", "r²SCAN optical spectrum in VASP, 4 runs (100 atoms): 737 to 1,209 s each on 16 vCPUs (AMD EPYC, Intel Xeon).", "r²SCAN response to a field in VASP, with no result, 3 runs: 101 to 206 s each on 16 vCPUs (AMD EPYC, Intel Xeon).", "r²SCAN+rVV10 elastic constants in VASP, with no result: 1,763 s on 16 vCPUs (AMD EPYC)."]}